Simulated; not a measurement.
{"series": "H replaced by X (1.7 per nm², or 1/4 for each (1×1) cell of the unreconstructed face), on Si(100)-(2×1), with one H on each dimer atom", "what_changes": "the halogen X", "about": "These values are gathered from the members' own records, and the series may have further members that aren't given here. A pair of members is compared in the methods that have both. The methods disagree on it if two put it in opposite orders, each by more than any stated margin, and it's otherwise too close to tell if one is within that margin. Signs are counted likewise. A percentage is null where the mean size is within the margin. Agreement between methods doesn't show that they're right.", "quantities": [{"quantity": "the mean energy of H(surface) + HX(g) → X(surface) + H₂(g), in eV", "methods_and_checks": ["r²SCAN+rVV10, on the lowest structures that a search on learned potentials and DFT's relaxations found. A mean or a change counts from the starting surface. RPBE, rev-vdW-DF2 and HSE06 are single points on the r²SCAN+rVV10 structures and lattice, and of those only rev-vdW-DF2 has dispersion. The cell keeps the untreated lattice, so a modified layer can be strained. Energies have no zero-point, thermal or spin–orbit terms, and none is a barrier. Against measurements, r²SCAN+rVV10 overbound atoms on metals by a mean 12% of their bonds (28% for halogens), where RPBE erred by 5%, and its shifts of levels were off by 38%. Both missed our marks. No binding energy was checked on a semiconductor."], "members": [{"member": "F", "note": "The added atoms lie on the surface, and break none of its back bonds.", "r²SCAN+rVV10": -1.02, "RPBE": -0.85, "rev-vdW-DF2": -0.98, "HSE06": -0.83}, {"member": "Cl", "note": "The added atoms lie on the surface, and break none of its back bonds.", "r²SCAN+rVV10": -0.85, "RPBE": -0.64, "rev-vdW-DF2": -0.85, "HSE06": -0.65}, {"member": "Br", "note": "The added atoms lie on the surface, and break none of its back bonds.", "r²SCAN+rVV10": -0.92, "RPBE": -0.69, "rev-vdW-DF2": -0.92, "HSE06": -0.72}, {"member": "I", "note": "The added atoms lie on the surface, and break none of its back bonds.", "r²SCAN+rVV10": -0.96, "RPBE": -0.68, "rev-vdW-DF2": -0.96, "HSE06": -0.73}], "agreement": {"margin": 0.03, "all methods": {"on_each_member's_sign": {"agree": 4, "disagree": 0}, "on_each_pair's_order": {"agree": 4, "disagree": 0, "too_close_to_tell": 2}}, "RPBE against r²SCAN+rVV10": {"on_each_member's_sign": {"agree": 4, "disagree": 0}, "on_each_pair's_order": {"agree": 5, "disagree": 0, "too_close_to_tell": 1}, "mean_difference": 0.223, "mean_absolute_difference_as_percent_of_the_mean_size": 23.7, "mean_absolute_difference_in_changes_between_members_as_percent_of_their_mean_size": 63.6}, "rev-vdW-DF2 against r²SCAN+rVV10": {"on_each_member's_sign": {"agree": 4, "disagree": 0}, "on_each_pair's_order": {"agree": 5, "disagree": 0, "too_close_to_tell": 1}, "mean_difference": 0.01, "mean_absolute_difference_as_percent_of_the_mean_size": 1.1, "mean_absolute_difference_in_changes_between_members_as_percent_of_their_mean_size": 21.8}, "HSE06 against r²SCAN+rVV10": {"on_each_member's_sign": {"agree": 4, "disagree": 0}, "on_each_pair's_order": {"agree": 5, "disagree": 0, "too_close_to_tell": 1}, "mean_difference": 0.205, "mean_absolute_difference_as_percent_of_the_mean_size": 21.9, "mean_absolute_difference_in_changes_between_members_as_percent_of_their_mean_size": 21.8}}}, {"quantity": "the rise of the vacuum level over the slab's inside, in eV", "methods_and_checks": ["r²SCAN+rVV10, on the lowest structures that a search on learned potentials and DFT's relaxations found. A mean or a change counts from the starting surface. RPBE, rev-vdW-DF2 and HSE06 are single points on the r²SCAN+rVV10 structures and lattice, and of those only rev-vdW-DF2 has dispersion. The cell keeps the untreated lattice, so a modified layer can be strained. Energies have no zero-point, thermal or spin–orbit terms, and none is a barrier. Against measurements, r²SCAN+rVV10 overbound atoms on metals by a mean 12% of their bonds (28% for halogens), where RPBE erred by 5%, and its shifts of levels were off by 38%. Both missed our marks. No binding energy was checked on a semiconductor."], "members": [{"member": "F", "r²SCAN+rVV10": 0.39, "RPBE": 0.36, "rev-vdW-DF2": 0.37, "HSE06": 0.41}, {"member": "Cl", "r²SCAN+rVV10": 0.38, "RPBE": 0.37, "rev-vdW-DF2": 0.37, "HSE06": 0.41}, {"member": "Br", "r²SCAN+rVV10": 0.39, "RPBE": 0.36, "rev-vdW-DF2": 0.36, "HSE06": 0.42}, {"member": "I", "r²SCAN+rVV10": 0.35, "RPBE": 0.32, "rev-vdW-DF2": 0.32, "HSE06": 0.38}], "agreement": {"margin": 0.03, "all methods": {"on_each_member's_sign": {"agree": 4, "disagree": 0}, "on_each_pair's_order": {"agree": 1, "disagree": 0, "too_close_to_tell": 5}}, "RPBE against r²SCAN+rVV10": {"on_each_member's_sign": {"agree": 4, "disagree": 0}, "on_each_pair's_order": {"agree": 2, "disagree": 0, "too_close_to_tell": 4}, "mean_difference": -0.025, "mean_absolute_difference_as_percent_of_the_mean_size": 6.6, "mean_absolute_difference_in_changes_between_members_as_percent_of_their_mean_size": null}, "rev-vdW-DF2 against r²SCAN+rVV10": {"on_each_member's_sign": {"agree": 4, "disagree": 0}, "on_each_pair's_order": {"agree": 2, "disagree": 0, "too_close_to_tell": 4}, "mean_difference": -0.0225, "mean_absolute_difference_as_percent_of_the_mean_size": 6.0, "mean_absolute_difference_in_changes_between_members_as_percent_of_their_mean_size": null}, "HSE06 against r²SCAN+rVV10": {"on_each_member's_sign": {"agree": 4, "disagree": 0}, "on_each_pair's_order": {"agree": 1, "disagree": 0, "too_close_to_tell": 5}, "mean_difference": 0.0275, "mean_absolute_difference_as_percent_of_the_mean_size": 7.3, "mean_absolute_difference_in_changes_between_members_as_percent_of_their_mean_size": null}}}, {"quantity": "the energy to take off SiX(g), in eV", "methods_and_checks": ["r²SCAN+rVV10. Each value is one local removal from the lowest structure that a search found, with ligands from within 5 Å. What stays behind was only relaxed, so a value is an upper bound, and can jump by several eV between members with the atom that was within reach and how well its hole heals. All the methods share those structures, so their agreement doesn't make such a jump a trend in etching. None has been checked against a measurement. RPBE, rev-vdW-DF2 and HSE06 are single points on the r²SCAN+rVV10 structures and lattice, and of those only rev-vdW-DF2 has dispersion. The cell keeps the untreated lattice, so a modified layer can be strained. Energies have no zero-point, thermal or spin–orbit terms, and none is a barrier."], "members": [{"member": "F", "note": "Bonds cut: 3 Si–Si, 1 Si–H and 1 Si–F. It had none of its 1 ligand, and took 1 from other atoms.", "r²SCAN+rVV10": 6.06, "RPBE": 5.15, "rev-vdW-DF2": 5.56, "HSE06": 5.99}, {"member": "Cl", "note": "Bonds cut: 3 Si–Si. It had 1 of its 1 ligand already.", "r²SCAN+rVV10": 6.25, "RPBE": 5.24, "rev-vdW-DF2": 5.78, "HSE06": 6.11}, {"member": "Br", "note": "Bonds cut: 3 Si–Si. It had 1 of its 1 ligand already.", "r²SCAN+rVV10": 6.35, "RPBE": 5.31, "rev-vdW-DF2": 5.92, "HSE06": 6.19}, {"member": "I", "note": "Bonds cut: 3 Si–Si. It had 1 of its 1 ligand already.", "r²SCAN+rVV10": 6.41, "RPBE": 5.29, "rev-vdW-DF2": 5.98, "HSE06": 6.21}], "agreement": {"margin": 0.03, "all methods": {"on_each_member's_sign": {"agree": 4, "disagree": 0}, "on_each_pair's_order": {"agree": 5, "disagree": 0, "too_close_to_tell": 1}}, "RPBE against r²SCAN+rVV10": {"on_each_member's_sign": {"agree": 4, "disagree": 0}, "on_each_pair's_order": {"agree": 5, "disagree": 0, "too_close_to_tell": 1}, "mean_difference": -1.02, "mean_absolute_difference_as_percent_of_the_mean_size": 16.3, "mean_absolute_difference_in_changes_between_members_as_percent_of_their_mean_size": 57.4}, "rev-vdW-DF2 against r²SCAN+rVV10": {"on_each_member's_sign": {"agree": 4, "disagree": 0}, "on_each_pair's_order": {"agree": 6, "disagree": 0}, "mean_difference": -0.457, "mean_absolute_difference_as_percent_of_the_mean_size": 7.3, "mean_absolute_difference_in_changes_between_members_as_percent_of_their_mean_size": 21.7}, "HSE06 against r²SCAN+rVV10": {"on_each_member's_sign": {"agree": 4, "disagree": 0}, "on_each_pair's_order": {"agree": 5, "disagree": 0, "too_close_to_tell": 1}, "mean_difference": -0.142, "mean_absolute_difference_as_percent_of_the_mean_size": 2.3, "mean_absolute_difference_in_changes_between_members_as_percent_of_their_mean_size": 35.7}}}, {"quantity": "the energy to take off SiX₂(g), in eV", "methods_and_checks": ["r²SCAN+rVV10. Each value is one local removal from the lowest structure that a search found, with ligands from within 5 Å. What stays behind was only relaxed, so a value is an upper bound, and can jump by several eV between members with the atom that was within reach and how well its hole heals. All the methods share those structures, so their agreement doesn't make such a jump a trend in etching. None has been checked against a measurement. RPBE, rev-vdW-DF2 and HSE06 are single points on the r²SCAN+rVV10 structures and lattice, and of those only rev-vdW-DF2 has dispersion. The cell keeps the untreated lattice, so a modified layer can be strained. Energies have no zero-point, thermal or spin–orbit terms, and none is a barrier."], "members": [{"member": "F", "note": "Bonds cut: 2 Si–F, 3 Si–Si and 1 Si–H. It had none of its 2 ligands, and took 2 from other atoms. With the rest in its lowest known form it would be 5.14 eV in r²SCAN+rVV10.", "r²SCAN+rVV10": 5.44, "RPBE": 4.5, "rev-vdW-DF2": 4.93, "HSE06": 5.38}, {"member": "Cl", "note": "Bonds cut: 3 Si–Si and 1 Si–Cl. It had 1 of its 2 ligands, and took 1 from other atoms.", "r²SCAN+rVV10": 5.74, "RPBE": 4.38, "rev-vdW-DF2": 5.02, "HSE06": 5.42}, {"member": "Br", "note": "Bonds cut: 3 Si–Si, 1 Si–H and 2 Si–Br. It had none of its 2 ligands, and took 2 from other atoms.", "r²SCAN+rVV10": 5.93, "RPBE": 4.78, "rev-vdW-DF2": 5.45, "HSE06": 5.76}, {"member": "I", "note": "Bonds cut: 3 Si–Si, 1 Si–H and 2 Si–I. It had none of its 2 ligands, and took 2 from other atoms.", "r²SCAN+rVV10": 6.14, "RPBE": 4.86, "rev-vdW-DF2": 5.66, "HSE06": 5.9}], "agreement": {"margin": 0.03, "all methods": {"on_each_member's_sign": {"agree": 4, "disagree": 0}, "on_each_pair's_order": {"agree": 5, "disagree": 1}}, "RPBE against r²SCAN+rVV10": {"on_each_member's_sign": {"agree": 4, "disagree": 0}, "on_each_pair's_order": {"agree": 5, "disagree": 1}, "mean_difference": -1.18, "mean_absolute_difference_as_percent_of_the_mean_size": 20.3, "mean_absolute_difference_in_changes_between_members_as_percent_of_their_mean_size": 60.7}, "rev-vdW-DF2 against r²SCAN+rVV10": {"on_each_member's_sign": {"agree": 4, "disagree": 0}, "on_each_pair's_order": {"agree": 6, "disagree": 0}, "mean_difference": -0.548, "mean_absolute_difference_as_percent_of_the_mean_size": 9.4, "mean_absolute_difference_in_changes_between_members_as_percent_of_their_mean_size": 32.8}, "HSE06 against r²SCAN+rVV10": {"on_each_member's_sign": {"agree": 4, "disagree": 0}, "on_each_pair's_order": {"agree": 6, "disagree": 0}, "mean_difference": -0.198, "mean_absolute_difference_as_percent_of_the_mean_size": 3.4, "mean_absolute_difference_in_changes_between_members_as_percent_of_their_mean_size": 37.1}}}]}